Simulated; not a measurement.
{"formula": "VO(S2O7)(SO4)", "space_group": "P-1", "property": "orbital make-up of the electronic states", "method": {"name": "r²SCAN+rVV10, with Löwdin's projections of the states", "program": "our DFT code", "known_error": "In our tests on 61 crystals, our DFT code and VASP agreed within 0.05 eV on a centre and 1 point on a share nine times in ten, but another choice of orbitals often changes a share by 10 to 60% of itself, and typically moves a centre by 0.1 eV, or by 0.3 for an early metal's d and 0.7 for a metal's p."}, "notes": ["Our DFT code projects the states on free atoms' orbitals, made orthogonal by Löwdin's method, and our own script averages over energy, so counts and shares are approximate.", "A shell's centre is the mean energy of the middle 80% of its filled states, over all its element's atoms, and its marks are the means around their 10% and 90% points. Its count includes its share of the bonds, so a formally empty shell has one too.", "Energies are from the valence-band top, and states are counted down to −12 eV. A shell may have gaps between its marks, so its centre is a mean and needn't be a level. Weight in a distant band can pull a mark far out, and the centre too.", "The shares of the highest filled and the lowest empty state are means over any states that are degenerate with them. Those within 0.3 eV can differ, since a flatter band nearby can outweigh that state.", "The rest of the states lies in shells that aren't named, such as most elements' outer s, or in no orbital, as between the atoms. Most metals' empty p shells aren't projected on, so their neighbours' counts and shares take in part of that weight.", "The remaining notes are on the crystal's structure and ground state.", "By the formula's charges, its anions' p bands have holes, which r²SCAN+rVV10 tends to spread too far. A real crystal would probably trap those, on single anions or between two, and so have a wider gap.", "r²SCAN+rVV10 can choose the wrong magnetic order, or give one to a crystal that really has none."], "caution": "Some of these results are doubtful; see the notes after them.", "structure": {"cell": {"a": 5.075, "b": 8.559, "c": 9.418, "alpha": 83.07, "beta": 82.68, "gamma": 87.74}, "sites": [["V", "2i", 0.2384, 0.2739, 0.194], ["S", "2i", 0.1492, 0.2106, 0.7387], ["S", "2i", 0.2258, 0.6936, 0.0361], ["S", "2i", 0.305, 0.7132, 0.6111], ["O", "2i", 0.1091, 0.2058, 0.5924], ["O", "2i", -0.017, 0.244, 0.051], ["O", "2i", 0.0465, 0.6439, 0.6956], ["O", "2i", 0.1687, 0.7737, 0.1797], ["O", "2i", 0.2308, 0.5258, 0.0691], ["O", "2i", 0.2345, 0.1002, 0.2612], ["O", "2i", 0.2779, 0.3447, 0.7747], ["O", "2i", 0.2962, 0.8817, 0.5995], ["O", "2i", 0.2525, 0.0645, 0.8092], ["O", "2i", 0.362, 0.6386, 0.483], ["O", "2i", 0.4839, 0.7595, 0.9755], ["O", "2i", 0.4948, 0.3526, 0.2824]], "relaxed_in": "r²SCAN+rVV10", "starting_structure": "a calculated one from the Alexandria database"}, "values": {"filled_shells": {"V 3d": {"electrons_per_atom": 2.9, "centre_eV": -3.88, "lower_mark_eV": -7.7, "upper_mark_eV": -1.9}, "S 3p": {"electrons_per_atom": 1.3, "centre_eV": -6.46, "lower_mark_eV": -10.1, "upper_mark_eV": -3.1}, "O 2p": {"electrons_per_atom": 4.7, "centre_eV": -3.27, "lower_mark_eV": -7.3, "upper_mark_eV": -0.9}}, "shares_within_0.3_eV_of_the_valence_band_top_percent": {"O 2p": 96, "V 3d": 2, "S 3p": 1, "the rest": 2}, "shares_within_0.3_eV_of_the_conduction_band_bottom_percent": {"O 2p": 98, "V 3d": 1, "the rest": 1}, "shares_of_the_highest_filled_state_percent": {"O 2p": 96, "V 3d": 2, "S 3p": 1, "the rest": 2}, "shares_of_the_lowest_empty_state_percent": {"O 2p": 98, "V 3d": 1, "the rest": 1}, "other_spins_edge_below_the_valence_band_top_eV": 0.29, "other_spins_edge_above_the_conduction_band_bottom_eV": 1.51, "top_and_bottom_have_opposite_spins": false}, "ground_state": {"method": "r²SCAN+rVV10", "program": "our DFT code", "energy_above_hull_meV_per_atom": 50, "magnetic_order": "ferromagnetic", "kind_of_order_is_decided_in_this_method": false}, "notes_on_the_results": {"notes": ["What a shell has below the lowest energy that is counted, as in the 2s bands of N, O and F, is left out, so its count can be short. That limit may run through a band here, so the marks and centres of S 3p may depend on it.", "The remaining notes are on the crystal's structure and ground state.", "The crystal's relaxation moved far from the starting structure.", "The magnetic order is undecided, since the lowest states are too close to rank with confidence.", "The gap depends on the order: in r²SCAN+rVV10 and on the same k-points, another state, with opposed spins and no net moment, has a gap that is 0.06 eV wider."]}, "run_times": {"this_property": ["Our DFT code, r²SCAN+rVV10 single point with density of states (32 atoms, 96 k-points, 462-point k-mesh for the density of states, spin-polarised): 3.2 min on 16 vCPUs (AMD EPYC)."]}}